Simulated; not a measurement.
{"material": "amorphous SiO₂/largely crystalline HfO₂ with an oxide layer of 75% Ta and 25% Sn", "family": "dipole layers between amorphous silica and largely crystalline hafnia", "design": {"dopant": "Ta", "codopant": "Sn", "share": 25}, "added_cations_1e14_per_cm2": {"Sn": 1.81, "Ta": 5.44}, "method": "Learned potentials made this structure. NEP89 quenched the two films, and PET-MAD relaxed them, and then, with every mass set to 25 u, melted the middle of the stack at 5000 K, held it at 3200 K for 4.5 ps, cooled it to 1400 K in 9 ps and then to 100 K, and relaxed it. r²SCAN at 500 eV (PAW, Γ point, dipole correction) then relaxed it for up to 12 steps, towards 0.12 eV/Å. Atoms tagged 0 stayed where the potentials put them, and those tagged 2 moved as one body. The undoped stacks' and crystalline oxides' values were calculated beforehand in the DFT code, with the same PAW files. A threshold shift is the vacuum step of a blank, which is the same stack with a layer of HfO₂, less this stack's.", "check_against_measurements": "This method missed its check: for six elements, differences between mean shifts were 0.32 V off, where 0.25 was allowed and predicting no change gives 0.44. That supports a large change's direction, and not its size. The other quantities are unchecked. No measured shift was compared for Sn.", "limits": "There is no silicon channel, gate metal or fixed charge, and the layer was put at the interface by hand. The potentials have no explicit long-range electrostatics. PET-MAD's energies favour large dipoles more than r²SCAN's do, so it probably exaggerates differences between layers. The slab's free faces can set its gap. The melt's height is fixed by an assumed volume for each oxide, which the added thickness mostly repeats.", "note": "This is one small glass. Its step scatters from glass to glass by 0.6 to 1.2 V, depending on the layer, so only the mean of many is a prediction. A state's shares are as the DFT code divides it among the atoms, and another division would give other shares.", "zero_of_the_shifts": "The blank only adds HfO₂ to HfO₂, which should shift nothing, yet its vacuum step lies 0.26 ± 0.05 V from that of the stack with no layer, for an unknown cause. So the zero of these shifts is unsure by about that much, and those from the blank were mostly more negative than the measured ones. This layer's mean shift is negative from the blank and positive from the stack with no layer, so the calculation doesn't show which way it moves a threshold.", "threshold_shift_of_all_cells_V": {"mean": -0.155, "standard_error": 0.073, "cells": 118, "mean_from_the_stack_with_no_layer": 0.145}, "r2SCAN": {"vacuum_step_hafnia_less_silica_eV": -0.582, "slab_gap_eV": 3.132, "highest_filled_state_shares": {"O": 0.96, "Si": 0.0, "Hf": 0.03, "Ta": 0.01, "Sn": 0.0}, "lowest_empty_state_shares": {"O": 0.38, "Si": 0.01, "Hf": 0.1, "Ta": 0.46, "Sn": 0.06}, "threshold_shift_V": 0.128, "largest_force_left_eV_per_angstrom": 0.546, "dopants": {"Sn": {"effective_coordination_number": 5.31, "oxygen_bond_angstrom": 2.027, "share_of_its_oxygens_on_Si": 0.27, "share_of_its_oxygens_on_Hf": 0.82}, "Ta": {"effective_coordination_number": 5.48, "oxygen_bond_angstrom": 1.967, "share_of_its_oxygens_on_Si": 0.35, "share_of_its_oxygens_on_Hf": 0.71}}, "Si_O_Si_bridges": 38, "oxygens_on_one_Si": 20, "O_O_bonds": 0}, "structure_from_the_learned_potentials": {"cell_angstrom": [10.5, 10.5, 30.0], "elements": "O O Si Si Si O O O Si O O Si O O Si O Si O Si Si O O O O O Si O Si O O O O Si O Si Si O O Si O O O O Si O O O O O O Si O O Si O O O O O O Si O Si O Si Si O O O Si Si O O O O O O O Hf O O Hf O Hf O Hf Hf O Hf O Hf Hf O O Hf O O O Hf O O O O O O Hf O O Hf O O Hf O O Hf O Hf O Hf O Hf Hf Hf O Hf O Hf O O O Hf O O O O O O O O O Hf O O Hf O O Ta O O O O Ta Ta O Ta O Sn O O Sn Ta O O O O O Ta O O O O", "tags": "111000111001100110111010000111100000001000100111101011110011111010111000221111211121221112211211222122211221112111112111122122111212121122111112111111111111111111111111111", "positions_angstrom": [[5.104, 8.642, 10.543], [9.578, 0.641, 10.823], [0.422, 5.981, 11.2], [5.177, 0.056, 7.036], [10.236, 8.836, 7.422], [8.065, 0.122, 8.735], [2.997, 4.783, 12.129], [10.269, 8.622, 14.083], [2.948, 3.222, 17.062], [1.141, 4.42, 7.816], [4.697, 5.555, 5.855], [1.905, 3.575, 11.91], [5.624, 2.32, 13.285], [2.021, 5.082, 5.451], [1.091, 3.98, 6.249], [4.156, 7.1, 12.481], [5.464, 7.895, 11.938], [6.965, 6.523, 6.999], [9.048, 9.971, 9.845], [4.658, 4.011, 9.382], [1.13, 6.257, 9.742], [5.476, 10.496, 8.599], [7.847, 6.864, 9.291], [4.266, 1.364, 6.637], [8.49, 2.088, 7.006], [3.159, 6.142, 5.981], [2.283, 10.496, 5.665], [4.977, 10.227, 10.15], [0.557, 4.392, 11.492], [2.137, 2.462, 10.724], [3.252, 4.801, 9.506], [9.384, 10.019, 6.626], [2.674, 8.983, 6.179], [4.204, 9.258, 6.757], [2.622, 1.268, 6.649], [8.585, 3.684, 6.663], [8.774, 4.814, 7.843], [2.877, 6.382, 7.568], [2.903, 1.567, 9.59], [6.706, 0.15, 6.43], [2.934, 7.616, 5.297], [1.292, 8.655, 7.011], [10.059, 3.707, 15.668], [8.154, 0.487, 7.157], [1.854, 2.555, 6.071], [5.519, 5.015, 17.384], [4.188, 2.478, 9.137], [0.31, 0.999, 18.784], [5.558, 4.056, 10.733], [9.471, 7.399, 7.229], [7.81, 1.436, 16.002], [7.084, 4.106, 6.072], [7.502, 4.214, 13.857], [8.852, 1.44, 12.029], [7.924, 2.663, 11.437], [6.773, 6.944, 11.683], [10.009, 3.853, 5.816], [5.543, 4.683, 8.219], [1.012, 6.828, 12.483], [9.354, 6.384, 11.252], [8.1, 7.281, 10.802], [4.455, 3.091, 16.408], [0.346, 7.061, 13.957], [2.164, 1.002, 8.209], [3.891, 5.649, 13.127], [2.068, 5.464, 8.632], [9.893, 2.11, 13.011], [3.416, 0.186, 10.249], [8.342, 8.882, 10.828], [8.352, 6.4, 7.861], [6.032, 5.204, 6.745], [10.206, 9.215, 9.003], [9.399, 3.284, 23.058], [1.893, 10.144, 22.439], [7.362, 1.17, 20.264], [7.968, 3.314, 18.657], [7.113, 9.045, 20.679], [9.726, 8.733, 16.968], [3.336, 8.545, 22.888], [10.353, 5.09, 21.057], [6.788, 2.006, 22.609], [6.779, 10.277, 18.911], [9.978, 8.628, 24.703], [5.94, 3.658, 21.804], [1.924, 1.55, 24.364], [3.105, 1.508, 22.701], [0.483, 2.34, 14.596], [5.113, 5.691, 21.849], [5.594, 4.444, 15.232], [4.153, 3.326, 22.854], [8.71, 1.365, 22.854], [0.611, 10.409, 20.59], [3.074, 7.929, 20.844], [6.834, 4.7, 23.598], [5.971, 0.052, 21.843], [9.844, 1.656, 21.055], [9.79, 6.978, 22.817], [7.236, 7.691, 24.629], [5.961, 6.564, 23.678], [8.966, 10.085, 19.326], [9.904, 10.119, 22.563], [1.529, 3.5, 22.564], [2.005, 8.596, 24.518], [5.148, 7.136, 19.073], [2.887, 2.776, 18.624], [0.65, 6.871, 24.278], [1.747, 6.76, 22.579], [2.094, 1.652, 20.879], [3.603, 8.506, 18.79], [2.481, 5.012, 20.697], [1.916, 4.975, 24.587], [3.649, 1.037, 19.431], [7.921, 1.018, 17.576], [6.734, 0.566, 15.193], [8.924, 4.969, 19.464], [2.215, 7.102, 18.415], [8.744, 5.188, 22.819], [2.158, 2.052, 16.186], [1.228, 3.489, 20.497], [5.347, 4.944, 13.2], [1.323, 6.742, 20.372], [3.047, 5.121, 22.879], [0.536, 3.333, 24.259], [2.321, 9.998, 19.525], [8.406, 8.488, 23.224], [9.92, 1.368, 24.546], [9.134, 8.137, 18.806], [7.812, 4.444, 21.115], [1.728, 9.259, 16.236], [7.403, 10.281, 23.222], [6.029, 3.189, 18.189], [9.94, 5.158, 24.599], [5.428, 1.322, 18.369], [5.42, 8.336, 22.441], [7.492, 6.871, 22.222], [4.19, 0.172, 14.457], [3.966, 6.711, 23.939], [4.332, 10.469, 23.126], [3.746, 5.536, 14.782], [0.141, 8.456, 20.34], [8.624, 4.974, 15.427], [3.696, 10.315, 17.426], [2.246, 4.64, 16.932], [0.712, 10.218, 24.152], [10.291, 3.427, 19.092], [10.258, 6.452, 18.938], [6.532, 3.58, 12.307], [9.541, 6.184, 14.236], [1.892, 2.958, 13.386], [7.593, 6.662, 19.401], [4.634, 1.504, 21.137], [9.121, 1.695, 19.204], [2.918, 0.251, 15.779], [8.222, 5.796, 17.283], [6.424, 6.754, 17.438], [4.946, 9.819, 19.832], [6.116, 7.239, 20.777], [7.224, 3.024, 16.055], [7.142, 8.565, 17.742], [2.761, 6.468, 16.468], [10.471, 9.69, 15.576], [5.859, 8.941, 13.114], [6.574, 6.182, 15.516], [1.24, 0.431, 14.621], [5.445, 3.772, 19.897], [4.397, 7.572, 16.847], [6.005, 0.301, 13.364], [9.366, 0.928, 15.524], [5.674, 0.5, 11.404], [1.421, 6.866, 15.119], [7.853, 0.485, 12.881]]}, "structure_after_r2SCAN": {"cell_angstrom": [10.5, 10.5, 30.0], "elements": "O O Si Si Si O O O Si O O Si O O Si O Si O Si Si O O O O O Si O Si O O O O Si O Si Si O O Si O O O O Si O O O O O O Si O O Si O O O O O O Si O Si O Si Si O O O Si Si O O O O O O O Hf O O Hf O Hf O Hf Hf O Hf O Hf Hf O O Hf O O O Hf O O O O O O Hf O O Hf O O Hf O O Hf O Hf O Hf O Hf Hf Hf O Hf O Hf O O O Hf O O O O O O O O O Hf O O Hf O O Ta O O O O Ta Ta O Ta O Sn O O Sn Ta O O O O O Ta O O O O", "tags": "111000111001100110111010000111100000001000100111101011110011111010111000221111211121221112211211222122211221112111112111122122111212121122111112111111111111111111111111111", "positions_angstrom": [[5.168, 8.669, 10.56], [9.648, 0.678, 10.752], [0.536, 5.984, 11.153], [5.177, 0.056, 7.036], [10.236, 8.836, 7.422], [8.065, 0.122, 8.735], [3.219, 4.698, 12.051], [10.459, 8.36, 14.001], [3.193, 2.956, 16.901], [1.141, 4.42, 7.816], [4.697, 5.555, 5.855], [2.041, 3.565, 11.893], [5.574, 2.338, 13.424], [2.021, 5.082, 5.451], [1.091, 3.98, 6.249], [4.375, 7.031, 12.526], [5.61, 7.889, 11.914], [6.965, 6.523, 6.999], [9.069, 9.994, 9.839], [4.647, 3.952, 9.335], [1.14, 6.298, 9.674], [5.476, 10.496, 8.599], [7.924, 6.877, 9.303], [4.266, 1.364, 6.637], [8.49, 2.088, 7.006], [3.159, 6.142, 5.981], [2.283, 10.496, 5.665], [5.0, 10.241, 10.148], [0.717, 4.406, 11.451], [2.183, 2.425, 10.722], [3.254, 4.768, 9.479], [9.384, 10.019, 6.626], [2.674, 8.983, 6.179], [4.204, 9.258, 6.757], [2.622, 1.268, 6.649], [8.585, 3.684, 6.663], [8.774, 4.814, 7.843], [2.877, 6.382, 7.568], [2.913, 1.538, 9.577], [6.706, 0.15, 6.43], [2.934, 7.616, 5.297], [1.292, 8.655, 7.011], [10.189, 3.358, 15.589], [8.154, 0.487, 7.157], [1.854, 2.555, 6.071], [5.813, 4.679, 17.138], [4.156, 2.443, 9.034], [0.675, 0.657, 18.484], [5.564, 3.814, 10.657], [9.471, 7.399, 7.229], [8.055, 1.154, 15.797], [7.084, 4.106, 6.072], [7.699, 3.869, 13.679], [9.01, 1.698, 11.833], [8.204, 2.919, 11.1], [6.902, 6.944, 11.655], [10.009, 3.853, 5.816], [5.543, 4.683, 8.219], [1.268, 6.811, 12.343], [9.487, 6.429, 11.272], [8.224, 7.297, 10.805], [4.675, 2.754, 16.24], [0.696, 6.888, 13.856], [2.164, 1.002, 8.209], [4.206, 5.501, 13.007], [2.068, 5.464, 8.632], [10.139, 2.184, 12.825], [3.432, 0.159, 10.238], [8.398, 8.912, 10.846], [8.352, 6.4, 7.861], [6.032, 5.204, 6.745], [10.206, 9.215, 9.003], [9.779, 2.929, 22.796], [2.273, 9.79, 22.177], [7.696, 0.79, 20.033], [8.295, 2.946, 18.428], [7.511, 8.64, 20.356], [9.967, 8.438, 16.824], [3.716, 8.19, 22.626], [10.724, 4.743, 20.785], [7.159, 1.638, 22.364], [7.117, 9.948, 18.641], [10.357, 8.274, 24.44], [6.328, 3.297, 21.566], [2.304, 1.195, 24.102], [3.484, 1.153, 22.439], [0.69, 2.119, 14.455], [5.492, 5.333, 21.595], [5.844, 4.058, 15.008], [4.533, 2.972, 22.592], [9.09, 1.011, 22.591], [0.968, 10.059, 20.321], [3.454, 7.575, 20.596], [7.214, 4.346, 23.336], [6.354, -0.294, 21.586], [10.208, 1.328, 20.793], [10.17, 6.624, 22.555], [7.616, 7.336, 24.367], [6.341, 6.21, 23.415], [9.348, 9.775, 19.112], [10.284, 9.765, 22.3], [1.908, 3.146, 22.302], [2.384, 8.241, 24.256], [5.476, 6.762, 18.84], [3.174, 2.492, 18.457], [1.03, 6.516, 24.016], [2.127, 6.405, 22.317], [2.441, 1.298, 20.633], [3.958, 8.172, 18.585], [2.838, 4.678, 20.429], [2.296, 4.621, 24.325], [3.993, 0.711, 19.189], [8.274, 0.667, 17.337], [6.93, 0.272, 15.06], [9.278, 4.601, 19.197], [2.534, 6.799, 18.191], [9.123, 4.833, 22.557], [2.325, 1.813, 16.068], [1.606, 3.14, 20.229], [5.692, 4.841, 12.957], [1.656, 6.39, 20.136], [3.427, 4.766, 22.616], [0.916, 2.978, 23.996], [2.689, 9.653, 19.316], [8.786, 8.133, 22.962], [10.299, 1.013, 24.284], [9.428, 7.81, 18.678], [8.19, 4.074, 20.857], [1.911, 9.078, 16.138], [7.783, 9.926, 22.96], [6.345, 2.879, 17.962], [10.32, 4.804, 24.337], [5.776, 1.001, 18.124], [5.8, 7.981, 22.178], [7.868, 6.52, 21.955], [4.305, 0.046, 14.261], [4.345, 6.357, 23.677], [4.711, 10.114, 22.864], [4.076, 5.212, 14.634], [0.489, 8.114, 20.131], [8.879, 4.703, 15.174], [3.982, 10.058, 17.204], [2.49, 4.371, 16.744], [1.091, 9.863, 23.89], [10.652, 3.08, 18.828], [10.573, 6.142, 18.712], [6.646, 3.306, 12.144], [10.032, 5.832, 14.121], [2.083, 2.95, 13.371], [7.9, 6.264, 19.151], [4.992, 1.14, 20.89], [9.49, 1.355, 18.95], [3.081, 0.049, 15.655], [8.551, 5.43, 17.061], [6.76, 6.401, 17.204], [5.314, 9.484, 19.566], [6.46, 6.867, 20.528], [7.447, 2.697, 15.871], [7.444, 8.208, 17.512], [3.103, 6.164, 16.286], [10.664, 9.459, 15.46], [6.084, 8.986, 13.005], [6.908, 5.847, 15.301], [1.42, 0.197, 14.453], [5.768, 3.413, 19.677], [4.72, 7.28, 16.628], [6.041, 0.336, 13.34], [9.549, 0.668, 15.225], [5.698, 0.617, 11.342], [1.888, 6.768, 14.898], [7.796, 1.036, 12.73]]}, "run_times": ["melt and quench of 2 cells with the learned potential PET-MAD, 64 runs (171 atoms): 2,475 to 5,397 s each on 4 vCPUs (AMD EPYC, Intel Xeon).", "r²SCAN relaxation, 128 runs (171 atoms): 139 to 2,448 s each on 16 vCPUs (AMD EPYC, Intel Xeon).", "HSE06 single point, 4 runs (171 atoms): 484 to 1,053 s each on 16 vCPUs (AMD EPYC, Intel Xeon)."]}